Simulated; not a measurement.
{"material": "amorphous Ti₀.₈Ga₀.₂O₁.₉ on InGaAs₂", "family": "amorphous insulators on silicon, germanium and other cubic channels", "design": {"channel": "InGaAs2", "host": "Ti", "guest": "Ga", "share": 0.2, "nitrogen": 0}, "what": "one cell of amorphous Ti₀.₈Ga₀.₂O₁.₉", "formula": "Ga8Ti32O76", "method": "Quenched from the melt with the learned potential PET-MAD, which also gave the vibrations, and relaxed with its cell in r²SCAN (our DFT code). The gap with vibrations is from one snapshot, so its difference from the gap at rest is noisy. A gap is at Γ. It passes over one filled level for every 20 anions, and up to as many empty ones that are spread over fewer than ten atoms. The number of empty levels that are passed over is 1 in r²SCAN, 0 in HSE06, and in dielectric-dependent PBE0 0 at rest and 0 in the snapshot. So those four gaps may not all end on the same level. With no empty level passed over in each, and the same filled ones, the gaps would be 3.40, 4.61, 5.24 and 4.69 eV. Our DFT code is version 0.2.0, and VASP is version 6.6.1, in our patched build r10. PET-MAD gives forces in two ways, as the gradient of its energy and by a quicker direct prediction, which needn't agree with it. This cell was quenched with the gradient, and the glasses in the method's own check against measurements with the direct forces. The optical permittivity is from r²SCAN in VASP.", "check_against_measurements": {"summary": "This method failed its check, against internal photoemission from one group on 12 channels and photoemission from seven groups on silicon. Between channels, a change in the insulator's conduction edge over the channel's valence edge was 0.68 eV off (root mean square), where 0.5 was allowed and predicting no change gives 0.70. A change of insulator was 0.69 eV off for electrons, against 0.64, and 0.87 for holes, against 0.92. Without silica, both were about twice as far off as predicting no change. Against internal photoemission, the conduction edges of insulators other than silica lay 0.5 eV too low on silicon, on average, and 0.5 eV too high on germanium. Barriers for holes were 0.7 eV too high on average, and Al₂O₃'s and HfO₂'s on silicon 0.9 to 2.3 eV too high. Nine of the alloy channels weren't compared, SiGe among them. The channel's gap, which the barrier for electrons subtracts, is unchecked, as are the density, the permittivity and the bonds.", "properties": {}}, "caveats": ["By our own rule, a cell is partly crystallised if its cations' strongest Bragg peak is over half a perfect crystal's. Glassy ones have 0.15 to 0.4 of it, and some lie between.", "The hybrid's gaps of these glasses can miss those of real films by about 2 eV either way. Silica's is 9.9 eV against a measured 8.9 (Afanas'ev and Stesmans, 2000)."], "quench_ps": 14.7, "partly_crystallised": false, "density_g_cm3": 3.472, "optical_permittivity_zz": 4.246, "gap_ev": {"r2scan": 3.49, "hse06": 4.614, "dielectric_dependent_pbe0": 5.238, "dielectric_dependent_pbe0_with_vibrations": 4.689}, "cations": {"Ga": {"anions_around": 4.125, "median_bond_angstrom": 1.853}, "Ti": {"anions_around": 5.281, "median_bond_angstrom": 1.911}}, "largest_force_left_ev_angstrom": 0.064, "structure_from_learned_potential": {"lattice_angstrom": [[11.665, 0.0, 0.0], [0.0, 11.665, 0.0], [0.0, 0.0, 11.665]], "sites_fractional": [["Ga", 0.1745, 0.8793, 0.3479], ["O", 0.4227, 0.1998, 0.5942], ["O", 0.0913, 0.7478, 0.3831], ["O", 0.267, 0.1138, 0.2246], ["O", 0.5732, 0.7328, 0.1178], ["O", 0.6192, 0.8207, 0.7976], ["Ti", 0.8518, 0.3413, 0.5735], ["Ga", 0.4822, 0.7577, 0.7446], ["O", 0.1817, 0.9536, 0.4855], ["Ti", 0.1213, 0.0828, 0.1407], ["O", 0.7177, 0.1622, 0.0557], ["O", 0.7745, 0.089, 0.2775], ["Ti", 0.5128, 0.3682, 0.9252], ["Ti", 0.1176, 0.8719, 0.9031], ["O", 0.9641, 0.1061, 0.15], ["O", 0.6292, 0.1905, 0.4426], ["O", 0.7253, 0.5636, 0.2547], ["Ti", 0.2175, 0.6572, 0.4383], ["O", 0.8178, 0.5088, 0.5706], ["O", 0.2319, 0.1903, 0.8202], ["Ti", 0.9153, 0.019, 0.2815], ["Ga", 0.6106, 0.787, 0.966], ["O", 0.5033, 0.8914, 0.551], ["O", 0.2497, 0.5783, 0.8234], ["Ga", 0.1529, 0.387, 0.5377], ["Ti", 0.301, 0.5446, 0.1873], ["O", 0.9852, 0.1032, 0.3865], ["O", 0.0127, 0.444, 0.1213], ["O", 0.7839, 0.9436, 0.6819], ["O", 0.1723, 0.5827, 0.2547], ["O", 0.1229, 0.5442, 0.5045], ["O", 0.9383, 0.7346, 0.5862], ["O", 0.4313, 0.4973, 0.6645], ["O", 0.3453, 0.8331, 0.7382], ["Ti", 0.4893, 0.2382, 0.453], ["Ti", 0.6642, 0.9755, 0.7932], ["O", 0.4333, 0.0607, 0.4204], ["O", 0.8714, 0.3156, 0.9875], ["O", 0.9694, 0.1569, 0.8033], ["Ti", 0.245, 0.2699, 0.2794], ["Ti", 0.6922, 0.0262, 0.1162], ["O", 0.0114, 0.5515, 0.7121], ["Ti", 0.3274, 0.6542, 0.9571], ["O", 0.471, 0.2903, 0.0539], ["O", 0.2406, 0.3662, 0.6691], ["O", 0.2296, 0.7724, 0.9613], ["Ti", 0.8789, 0.0796, 0.6911], ["Ga", 0.9489, 0.7325, 0.3237], ["O", 0.3066, 0.0274, 0.6499], ["O", 0.102, 0.254, 0.2231], ["Ga", 0.0978, 0.6278, 0.8142], ["Ti", 0.58, 0.769, 0.4881], ["Ti", 0.4773, 0.5361, 0.5172], ["Ti", 0.804, 0.2608, 0.8518], ["O", 0.7586, 0.1119, 0.8096], ["Ti", 0.8652, 0.8606, 0.5485], ["O", 0.4272, 0.2381, 0.2962], ["O", 0.1447, 0.182, 0.5874], ["Ti", 0.4834, 0.3516, 0.1933], ["Ti", 0.0705, 0.5814, 0.1005], ["Ti", 0.9645, 0.5763, 0.5713], ["O", 0.1353, 0.9823, 0.7908], ["Ti", 0.7582, 0.5257, 0.4091], ["O", 0.7583, 0.7239, 0.992], ["O", 0.3569, 0.5747, 0.4269], ["O", 0.3111, 0.3833, 0.1926], ["O", 0.8439, 0.1795, 0.5821], ["O", 0.8231, 0.3472, 0.7309], ["O", 0.2985, 0.7792, 0.3291], ["O", 0.9607, 0.7035, 0.1669], ["O", 0.5096, 0.6827, 0.609], ["O", 0.4825, 0.5135, 0.2133], ["O", 0.5062, 0.3923, 0.4644], ["O", 0.8179, 0.913, 0.1437], ["O", 0.5635, 0.0567, 0.1969], ["O", 0.6458, 0.9494, 0.9746], ["Ti", 0.2208, 0.8671, 0.6636], ["O", 0.9724, 0.9847, 0.5983], ["O", 0.086, 0.2134, 0.011], ["Ti", 0.73, 0.3192, 0.0798], ["Ti", 0.616, 0.5826, 0.1518], ["O", 0.5345, 0.7794, 0.3392], ["O", 0.7805, 0.3628, 0.42], ["O", 0.1498, 0.009, 0.0024], ["O", 0.6658, 0.314, 0.9032], ["O", 0.0315, 0.625, 0.9584], ["O", 0.233, 0.3198, 0.4217], ["O", 0.3647, 0.6789, 0.121], ["O", 0.3891, 0.9277, 0.1896], ["O", 0.8414, 0.3027, 0.1975], ["O", 0.4269, 0.3142, 0.8105], ["O", 0.1162, 0.7788, 0.7646], ["O", 0.9, 0.8766, 0.3805], ["O", 0.4263, 0.4988, 0.918], ["Ti", 0.981, 0.2896, 0.1161], ["Ti", 0.4254, 0.7872, 0.2289], ["O", 0.548, 0.0371, 0.7209], ["O", 0.9963, 0.3734, 0.5498], ["O", 0.9708, 0.862, 0.9521], ["O", 0.6214, 0.5923, 0.4568], ["Ti", 0.4239, 0.0631, 0.266], ["O", 0.4673, 0.718, 0.9038], ["Ti", 0.4494, 0.0287, 0.592], ["Ti", 0.3425, 0.4478, 0.7719], ["Ti", 0.2727, 0.1962, 0.6709], ["Ga", 0.0764, 0.0665, 0.507], ["O", 0.2247, 0.5427, 0.0484], ["O", 0.7256, 0.8066, 0.5089], ["O", 0.6401, 0.4617, 0.0528], ["O", 0.6326, 0.3095, 0.2239], ["Ga", 0.7347, 0.2364, 0.3275], ["O", 0.2367, 0.7455, 0.5621], ["O", 0.0916, 0.9538, 0.2352], ["Ti", 0.876, 0.7943, 0.0566], ["Ti", 0.108, 0.1244, 0.8796], ["O", 0.895, 0.6057, 0.3983]]}, "structure_after_r2scan": {"lattice_angstrom": [[11.786, 0.359, -0.186], [0.359, 11.851, -0.258], [-0.186, -0.258, 11.338]], "sites_fractional": [["Ga", 0.1561, 0.8767, 0.3541], ["O", 0.4188, 0.1999, 0.5962], ["O", 0.082, 0.7484, 0.3855], ["O", 0.2623, 0.1163, 0.2267], ["O", 0.6084, 0.7102, 0.0879], ["O", 0.6184, 0.8229, 0.7871], ["Ti", 0.8568, 0.348, 0.5836], ["Ga", 0.4808, 0.7665, 0.735], ["O", 0.173, 0.9466, 0.5005], ["Ti", 0.1181, 0.087, 0.1444], ["O", 0.7167, 0.1595, 0.0587], ["O", 0.7739, 0.0919, 0.2796], ["Ti", 0.5142, 0.3658, 0.926], ["Ti", 0.1299, 0.8782, 0.9052], ["O", 0.9626, 0.1125, 0.1542], ["O", 0.6245, 0.1885, 0.4555], ["O", 0.7259, 0.5516, 0.2518], ["Ti", 0.2061, 0.6498, 0.4364], ["O", 0.8211, 0.5146, 0.5752], ["O", 0.2305, 0.1913, 0.8297], ["Ti", 0.9175, 0.0198, 0.2751], ["Ga", 0.6316, 0.7842, 0.951], ["O", 0.5029, 0.883, 0.5576], ["O", 0.255, 0.5873, 0.822], ["Ga", 0.1503, 0.3888, 0.5418], ["Ti", 0.3052, 0.5442, 0.19], ["O", 0.9821, 0.0975, 0.3936], ["O", 0.0164, 0.449, 0.1092], ["O", 0.7761, 0.9453, 0.6715], ["O", 0.17, 0.589, 0.2529], ["O", 0.1201, 0.5408, 0.5003], ["O", 0.9367, 0.7362, 0.5887], ["O", 0.4181, 0.4923, 0.6459], ["O", 0.3427, 0.8417, 0.7375], ["Ti", 0.4827, 0.2367, 0.4578], ["Ti", 0.6663, 0.9771, 0.7936], ["O", 0.4398, 0.0546, 0.4185], ["O", 0.8667, 0.3091, 0.9906], ["O", 0.9646, 0.1552, 0.8046], ["Ti", 0.2443, 0.2722, 0.2831], ["Ti", 0.6975, 0.0257, 0.1156], ["O", 0.0189, 0.5577, 0.7152], ["Ti", 0.3447, 0.6592, 0.9523], ["O", 0.471, 0.2953, 0.0549], ["O", 0.2338, 0.3682, 0.6801], ["O", 0.2407, 0.7778, 0.9668], ["Ti", 0.8715, 0.078, 0.6907], ["Ga", 0.9377, 0.7275, 0.3265], ["O", 0.3126, 0.0351, 0.6511], ["O", 0.097, 0.2636, 0.2383], ["Ga", 0.1029, 0.6406, 0.8164], ["Ti", 0.5792, 0.7578, 0.4861], ["Ti", 0.4708, 0.5332, 0.5036], ["Ti", 0.8047, 0.2604, 0.8484], ["O", 0.7587, 0.1085, 0.8119], ["Ti", 0.8566, 0.8583, 0.5449], ["O", 0.4253, 0.2277, 0.2935], ["O", 0.14, 0.1815, 0.5969], ["Ti", 0.4807, 0.3463, 0.2052], ["Ti", 0.0748, 0.583, 0.1023], ["Ti", 0.9617, 0.5786, 0.5719], ["O", 0.1406, 0.9851, 0.7856], ["Ti", 0.7579, 0.5218, 0.4083], ["O", 0.7891, 0.7463, 0.9558], ["O", 0.3517, 0.5756, 0.4051], ["O", 0.3075, 0.3866, 0.2054], ["O", 0.8439, 0.1876, 0.589], ["O", 0.8252, 0.3616, 0.742], ["O", 0.2856, 0.7835, 0.3329], ["O", 0.9601, 0.6999, 0.1678], ["O", 0.5036, 0.6759, 0.6015], ["O", 0.4803, 0.5037, 0.2132], ["O", 0.4969, 0.3885, 0.4416], ["O", 0.831, 0.9169, 0.1384], ["O", 0.564, 0.0475, 0.1929], ["O", 0.6521, 0.9487, 0.9704], ["Ti", 0.2152, 0.869, 0.6611], ["O", 0.9663, 0.9796, 0.6009], ["O", 0.083, 0.2113, 0.0196], ["Ti", 0.7298, 0.3125, 0.0874], ["Ti", 0.6089, 0.5746, 0.1506], ["O", 0.5307, 0.7635, 0.3308], ["O", 0.775, 0.3601, 0.43], ["O", 0.1609, 0.0157, 0.003], ["O", 0.6616, 0.3041, 0.8964], ["O", 0.0363, 0.6512, 0.9628], ["O", 0.2435, 0.3131, 0.435], ["O", 0.3825, 0.6721, 0.1242], ["O", 0.3846, 0.9252, 0.1864], ["O", 0.8443, 0.3138, 0.2039], ["O", 0.423, 0.3162, 0.8076], ["O", 0.1187, 0.7846, 0.7626], ["O", 0.8911, 0.8757, 0.3803], ["O", 0.4339, 0.5034, 0.9151], ["Ti", 0.9799, 0.301, 0.123], ["Ti", 0.4045, 0.7877, 0.2388], ["O", 0.5473, 0.0434, 0.7261], ["O", 0.9975, 0.3751, 0.5504], ["O", 0.9865, 0.8806, 0.9528], ["O", 0.6168, 0.5812, 0.4517], ["Ti", 0.4259, 0.0584, 0.2601], ["O", 0.4706, 0.7196, 0.8929], ["Ti", 0.4501, 0.0283, 0.5913], ["Ti", 0.3436, 0.4524, 0.7666], ["Ti", 0.2712, 0.1972, 0.6778], ["Ga", 0.0677, 0.0657, 0.5233], ["O", 0.2301, 0.5464, 0.0484], ["O", 0.7239, 0.7894, 0.5015], ["O", 0.6408, 0.4517, 0.0514], ["O", 0.6329, 0.3042, 0.231], ["Ga", 0.7262, 0.2315, 0.3449], ["O", 0.2339, 0.7373, 0.5634], ["O", 0.088, 0.9541, 0.2333], ["Ti", 0.8997, 0.7967, 0.0423], ["Ti", 0.1101, 0.1251, 0.8794], ["O", 0.8925, 0.6024, 0.3982]]}, "run_times": ["r²SCAN and HSE06 on the channel's crystal in our DFT code (8 atoms): 279 s on 16 vCPUs (AMD EPYC).", "melt and quench of the insulator on the channel with PET-MAD, 10 runs (245 atoms): 1,042 to 2,178 s each on 16 vCPUs (AMD EPYC).", "r²SCAN relaxation of the stack in our DFT code, 10 runs (245 atoms): 203 to 602 s each on 16 vCPUs (AMD EPYC, Intel Xeon).", "melt, quench and vibrations of the glass with PET-MAD, on its energy's gradient, 6 runs (116 atoms): 4,272 to 4,612 s each on 4 vCPUs (AMD EPYC).", "r²SCAN relaxation of the glass in our DFT code, 6 runs (116 atoms): 158 to 660 s each on 16 vCPUs (AMD EPYC).", "levels of the glass in our DFT code, once with HSE06 and twice with dielectric-dependent PBE0, 6 runs (116 atoms): 365 to 1,112 s each on 16 vCPUs (AMD EPYC, Intel Xeon)."]}